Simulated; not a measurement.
{"formula": "MgS2O7", "space_group": "P-1", "property": "pair of antisites", "of": {"defect": "O and S on each other's sites", "ends_as": "another defect, in which an exchanged atom lies far from the site that it was given", "charge": 0}, "method": {"name": "r²SCAN supercell, relaxed in a fixed cell", "program": "dft", "known_error": "It wasn't checked against measurement; in our tests larger cells changed it by up to 0.52 eV, and may change it by more where the two atoms aren't neighbours or leave their sites."}, "notes": ["Two nearby atoms of unlike elements, from among O and S, were exchanged in a supercell of 80 atoms that repeats every 10.4 Å, and all atoms were relaxed in the fixed cell.", "Only the neutral defect was calculated, though in a crystal with a gap a charged one may cost less.", "An element's sites are numbered in the order in which the structure lists them.", "The remaining notes are on the crystal's structure and ground state.", "The gap in r²SCAN is typically 20 to 30% too narrow, by our tests."], "structure": {"cell": {"a": 4.912, "b": 6.978, "c": 8.241, "alpha": 92.39, "beta": 94.72, "gamma": 105.92}, "sites": [["Mg", "1a", 0, 0, 0], ["Mg", "1h", 0.5, 0.5, 0.5], ["S", "2i", 0.0032, 0.6427, 0.2661], ["S", "2i", 0.3689, 0.7506, 0.811], ["O", "2i", 0.0885, 0.8072, 0.1643], ["O", "2i", 0.1597, 0.3208, 0.6034], ["O", "2i", 0.159, 0.8596, 0.8199], ["O", "2i", 0.2175, 0.5245, 0.8624], ["O", "2i", 0.2308, 0.5571, 0.3155], ["O", "2i", 0.3969, 0.1894, 0.0633], ["O", "2i", 0.4464, 0.7294, 0.6469]], "relaxed_in": "r²SCAN", "starting_structure": "a calculated one from the Materials Project"}, "values": {"energy_to_exchange_two_nearby_atoms_eV": 9.0}, "ground_state": {"method": "r²SCAN", "program": "dft", "energy_above_hull_meV_per_atom": 0, "magnetic_order": "none"}, "notes_on_the_results": {"notes": ["The cheapest pair is O4–S2 (1.64 Å), whose exchange takes 9.00 eV.", "The exchanged O ends 1.3 Å from the site that it was given, so the energy is that of what the swap turns into, and not of a plain pair of antisites. The distances that shorten by 0.4 Å or more, to under 3.6 Å, are 1 O–S from 2.36 to 1.48 Å, 1 S–S from 3.70 to 3.26 Å, 1 Mg–O from 4.04 to 3.28 Å, 1 O–S from 3.90 to 3.08 Å, 1 O–S from 3.54 to 3.13 Å, 1 O–S from 3.73 to 3.15 Å and 8 more, which may include new bonds. In all, 3 O and 1 S move by 0.7 to 1.3 Å.", "The crystal's gap in r²SCAN is 6.62 eV, and the swap leaves 7.0 electrons in it, about 0.7 eV above the valence band (from 0.4 to 1.0 eV in this cell), and 1.0 electrons in it, about 1.6 eV above the valence band, and 1.0 electrons in it, about 2.1 eV above the valence band, and 1.0 empty states in it, about 3.3 eV above the valence band, and 1.0 empty states in it, about 3.9 eV above the valence band, and 2.0 empty states in it, about 6.0 eV above the valence band. Further empty levels lie down to about 0.1 eV under the conduction band.", "A learned potential (PET-OMat) gave DFT its first guesses, and found no other low minimum by pushing the atoms around this pair, leaving aside any in which it goes back. Also relaxed: O3–S2 (1.44 Å), 0.39 eV higher; O5–S2 (3.20 Å), 0.41 eV higher; O3–S1 (3.40 Å), 0.52 eV higher; O5–S1 (1.44 Å), 0.62 eV higher; O6–S2 (1.44 Å), 0.65 eV higher; O1–S1 (1.44 Å), 0.68 eV higher; O1–S1 (4.55 Å) from a pushed guess, 3.87 eV higher; O1–S1 (4.55 Å) from its first guess, 5.58 eV higher; O1–S1 (4.95 Å), 5.68 eV higher. Further pairs were relaxed only with that potential, which puts O2–S1 (1.45 Å), O7–S2 (1.45 Å), O2–S2 (3.25 Å) and 9 more higher, though it can misrank them. The relaxation kept any symmetry that the pair has, which may be all that stops its atoms from going back."]}, "run_times": {"this_property": ["The learned potential PET-OMat, relaxations of a supercell with an antisite pair, 2 runs (80 atoms): 2.2 min (2 defect positions) and 6.6 min (19 defect positions) on 16 vCPUs.", "r²SCAN relaxation in a fixed cell, 19 runs (80 atoms, 8 k-points): from 37 s (6 steps) to 3.0 min (spin-polarised, 14 steps) on 16 vCPUs (AMD EPYC), summing to 29 min.", "r²SCAN single point, 23 runs: from 9 s (20 atoms, 72 k-points) to 79 s (80 atoms, 18 k-points, spin-polarised) on 16 vCPUs (AMD EPYC), summing to 20 min.", "r²SCAN single point (20 atoms, 32 k-points): 11 s on 4 vCPUs (AMD EPYC).", "Together these used 15 vCPU-hours.", "Its runs, timed or not, include those on the perfect crystal."]}}